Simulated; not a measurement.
{"formula": "CuBe2GaSe4", "space_group": "I-42m", "property": "quasiparticle band gap", "method": {"name": "G₀W₀ from r²SCAN with the DFT code's correction for the incomplete basis, without phonons or spin–orbit coupling, but for the values that name the coupling", "program": "The DFT code, with the basis correction from", "known_error": "In our tests on 40 compounds of Cu, G₀W₀ from r²SCAN with the basis correction and the self-energy's diagonal alone missed 26 measured band gaps by 0.3 eV on average (by 14% in the median) and by 0.8 at worst, and was too wide in 6 and too narrow in 20. It lay from 0.19 eV below to 0.78 eV above the 14 measured optical gaps, which excitons can lower, and differed from them by 7% in the median. Spin–orbit coupling was included in those tests."}, "notes": ["For the gap with spin–orbit coupling, each band edge is moved as the coupling moves it in r²SCAN.", "Excitons absorb light below this gap: by some tens of meV in a covalent semiconductor, by up to several tenths of an eV in an oxide, and by 1 to 4 eV where molecular ions or separate groups, such as NO₂⁻ or VO₄³⁻, hold them.", "Coordinates of k are in the reciprocal axes of the conventional cell."], "values": {"band_gap_eV": 3.09, "gap_type": "direct", "valence_top_at": "Γ", "conduction_bottom_at": "Γ", "least_direct_gap_eV": 3.09, "numerical_error_eV": 0.25, "quasiparticle_weight_at_valence_top": 0.74, "quasiparticle_weight_at_conduction_bottom": 0.8, "gap_between_the_same_states_in_r²SCAN_eV": 2.08, "gap_between_the_same_states_with_bare_exchange_eV": 10.7, "band_gap_with_spin_orbit_eV": 3.03, "gap_type_with_spin_orbit": "direct, or nearly so", "least_direct_gap_with_spin_orbit_eV": 3.03}, "structure": {"cell": {"a": 5.37, "c": 10.769}, "sites": [["Cu", "2a", 0, 0, 0], ["Be", "4d", 0, 0.5, 0.25], ["Ga", "2b", 0, 0, 0.5], ["Se", "8i", 0.248, 0.248, 0.1355]], "relaxed_in": "r²SCAN", "starting_structure": "a calculated one, made by putting other elements into a structure from the Materials Project or the Crystallography Open Database and relaxing it with the learned potential PET-OMat"}, "ground_state": {"method": "r²SCAN", "program": "dft", "energy_above_hull_meV_per_atom": 26, "band_gap_eV": 2.0, "magnetic_order": "none"}, "notes_on_the_results": {"notes": ["In r²SCAN the conduction-band bottom lies elsewhere, at the zone-boundary point k = (0, 0, 1). G₀W₀ puts the band there 0.05 eV above its own bottom.", "On 32 k-points, with the screening and the empty bands cut off at 100 eV, G₀W₀'s gap is an unconverged 2.76 eV between the final edge states. Extrapolating the mesh, from 16 and 32 points, changes that by +0.05 eV. The DFT code's own correction for the incomplete basis, taken from two further runs on that finer mesh, one without it and one with it and with the program's own choice of bands and screening cutoff, changes it by +0.28 eV. The numerical error is about ±0.25 eV, mostly from the basis. The basis's share of that error isn't measured for this crystal, but is taken as 40% of the correction, and at least 0.25 eV.", "The compact d levels of Cu converge very slowly with the basis in GW, so where they form a band edge, the gap rests on the DFT code's correction for that basis, and may be off by a few tenths of an eV.", "As is usual, this G₀W₀ takes only the self-energy's diagonal, and linearises the quasiparticle equation. The weights Z are from the runs without the basis correction.", "The DFT code gives the quasiparticle levels and their correction for the basis, and our own scripts extrapolate them in k-points and interpolate them onto a denser mesh of k-points."]}, "run_times": {"this_property": ["G₀W₀@r²SCAN quasiparticle energies with their ground state, 2 runs (8 atoms, 403 bands, 100 eV screening cutoff): 12 s (16 k-points) and 22 s (32 k-points) on 4 vCPUs (AMD EPYC).", "r²SCAN single point with band energies (8 atoms, 75 k-points, bands at 6 k-points): 6 s on 4 vCPUs (AMD EPYC).", "G₀W₀@r²SCAN quasiparticle energies without the basis correction, with their ground state (8 atoms, 32 k-points, 403 bands, 100 eV screening cutoff): 29 s on 4 vCPUs (Intel Xeon).", "G₀W₀@r²SCAN quasiparticle energies with the basis correction, with their ground state (8 atoms, 32 k-points, 272 bands, 101 eV screening cutoff): 23 s on 4 vCPUs (Intel Xeon).", "r²SCAN+SOC single point with band energies (8 atoms, 75 k-points, with a search for the band edges over many further k-points): 16 s on 16 vCPUs (AMD EPYC).", "Together these used 10 vCPU-minutes."]}}